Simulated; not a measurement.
{"formula": "C7H6O2S5", "space_group": "P2_1", "property": "orbital make-up of the electronic states", "method": {"name": "r²SCAN+rVV10, with Löwdin's projections of the states", "program": "our DFT code", "known_error": "In our tests on 61 crystals, our DFT code and VASP agreed within 0.05 eV on a centre and 1 point on a share nine times in ten, but another choice of orbitals often changes a share by 10 to 60% of itself, and typically moves a centre by 0.1 eV, or by 0.3 for an early metal's d and 0.7 for a metal's p."}, "notes": ["Our DFT code projects the states on free atoms' orbitals, made orthogonal by Löwdin's method, and our own script averages over energy, so counts and shares are approximate.", "A shell's centre is the mean energy of the middle 80% of its filled states, over all its element's atoms, and its marks are the means around their 10% and 90% points. Its count includes its share of the bonds, so a formally empty shell has one too.", "What a shell has below the lowest energy that is counted, as in the 2s bands of N, O and F, is left out, so its count can be short.", "Energies are from the valence-band top, and states are counted down to −12 eV. A shell may have gaps between its marks, so its centre is a mean and needn't be a level. Weight in a distant band can pull a mark far out, and the centre too.", "The shares of the highest filled and the lowest empty state are means over any states that are degenerate with them. Those within 0.3 eV can differ, since a flatter band nearby can outweigh that state.", "The rest of the states lies in shells that aren't named, such as most elements' outer s, or in no orbital, as between the atoms.", "The remaining notes are on the crystal's structure and ground state.", "In a crystal of molecules, the gap in r²SCAN+rVV10 was typically 35 to 45% narrower than by G₀W₀ in our tests."], "structure": {"cell": {"a": 9.526, "b": 5.466, "c": 9.632, "beta": 91.51}, "sites": [["C", "2a", 0.0026, 0, 0.261], ["C", "2a", 0.1771, 0.6365, 0.2282], ["C", "2a", 0.1914, 0.7014, 0.3639], ["C", "2a", 0.3787, 0.2118, 0.7702], ["C", "2a", 0.4101, 0.0321, 0.8853], ["C", "2a", 0.4245, 0.3346, 0.2556], ["C", "2a", 0.4543, 0.5259, 0.3671], ["H", "2a", 0.2938, 0.1447, 0.7008], ["H", "2a", 0.315, -0.0156, 0.9401], ["H", "2a", 0.3497, 0.3903, 0.8109], ["H", "2a", 0.4057, 0.1564, 0.3023], ["H", "2a", 0.4619, 0.9489, 0.5651], ["H", "2a", 0.4885, 0.1058, 0.9592], ["O", "2a", 0.4611, 0.8052, 0.83], ["O", "2a", 0.4972, 0.7501, 0.3099], ["S", "2a", 0.0561, 0.8073, 0.1298], ["S", "2a", 0.0906, 0.9482, 0.4173], ["S", "2a", 0.1181, 0.7134, 0.7636], ["S", "2a", 0.2638, 0.4024, 0.1438], ["S", "2a", 0.3105, 0.5683, 0.4825]], "relaxed_in": "r²SCAN+rVV10", "starting_structure": "a measured one from the Crystallography Open Database"}, "values": {"filled_shells": {"C 2p": {"electrons_per_atom": 2.5, "centre_eV": -6.17, "lower_mark_eV": -9.8, "upper_mark_eV": -2.6}, "H 1s": {"electrons_per_atom": 0.6, "centre_eV": -5.98, "lower_mark_eV": -9.5, "upper_mark_eV": -2.7}, "O 2p": {"electrons_per_atom": 4.2, "centre_eV": -4.71, "lower_mark_eV": -8.5, "upper_mark_eV": -1.6}, "S 3p": {"electrons_per_atom": 3.9, "centre_eV": -3.49, "lower_mark_eV": -7.7, "upper_mark_eV": -0.6}}, "shares_within_0.3_eV_of_the_valence_band_top_percent": {"S 3p": 70, "C 2p": 26, "O 2p": 1, "the rest": 3}, "shares_within_0.3_eV_of_the_conduction_band_bottom_percent": {"S 3p": 47, "C 2p": 42, "H 1s": 1, "the rest": 10}, "shares_of_the_highest_filled_state_percent": {"S 3p": 68, "C 2p": 27, "O 2p": 1, "the rest": 3}, "shares_of_the_lowest_empty_state_percent": {"S 3p": 47, "C 2p": 42, "H 1s": 1, "the rest": 10}}, "ground_state": {"method": "r²SCAN+rVV10", "program": "our DFT code", "energy_above_hull_meV_per_atom": 288, "magnetic_order": "none"}, "run_times": {"this_property": ["Our DFT code, r²SCAN+rVV10 single point with density of states (40 atoms, 45 k-points, 360-point k-mesh for the density of states): 2.0 min on 16 vCPUs (AMD EPYC)."]}}